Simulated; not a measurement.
{"formula": "AuZnIn2", "space_group": "Amm2", "property": "Mössbauer parameters", "of": {"nucleus": "197Au"}, "method": {"name": "r²SCAN", "program": "dft", "known_error": "Those of linear gold(I) were 11 to 38% too small, and those of square-planar gold(III) up to 1.9 mm/s off, most of all where the measured one is near zero."}, "notes": ["Spin–orbit coupling is left out, which can move the gradients at and beside Au and In. In our tests it moved some heavy elements' by next to nothing, and Bi's in Bi₂Se₃ by over half.", "The line was fitted to shifts from −1.47 to +2.45 mm/s, so one outside that range may be further off."], "values": {"sites": {"Au": {"isomer_shift_mm_per_s": null, "quadrupole_splitting_mm_per_s": 1.46, "Vzz_1e21_V_per_m2": 13.7, "asymmetry": 0.25, "Vzz_axis": "along b"}}}, "structure": {"cell": {"a": 4.263, "b": 3.893, "c": 10.016}, "sites": [["Au", "2a", 0, 0, 0], ["Zn", "2b", 0.5, 0, 0.155], ["In", "2a", 0, 0, 0.7207], ["In", "2b", 0.5, 0, 0.4268]], "relaxed_in": "r²SCAN", "starting_structure": "a calculated one from the Alexandria database"}, "ground_state": {"method": "r²SCAN", "program": "dft", "energy_above_hull_meV_per_atom": 92, "magnetic_order": "none"}, "notes_on_the_results": {"notes": ["The parameters are for atoms at rest. Velocities are for the γ ray of 77.3 keV. The splitting has the sign of eQVzz, for the ground level's tabulated quadrupole moment Q of +547 mb (Stone, IAEA, INDC(NDS)-0833, 2021).", "At Au the isomer shift comes out as +3.76 mm/s.", "By Löwdin's projections in the DFT code, Au's d orbitals hold 9.64 electrons, and dxy + dx²−y² − (dxz + dyz)/2 − dz² is −0.02, with z along the axis of Vzz. These counts move charge from anions to cations, so they compare only between sites with like neighbours, and to about 0.03 electron. A positive imbalance makes Vzz more positive, but uneven p orbitals, which aren't counted, often outweigh it.", "The isomer shift is against a source in Pt, from the density at the nucleus by a straight line that is fitted to the measured shifts of 12 sites. It misses those by nearly a fifth of their range, so the shift isn't given as a value.", "The remaining notes are on the crystal's structure and ground state.", "The crystal's relaxation began in space group Pm with 4 atoms in the primitive cell, and ended within 0.03 Å of the higher symmetry of space group Amm2."]}, "run_times": {"this_property": ["r²SCAN single point with electric field gradients (4 atoms, 12,276 k-points): 2.3 min on 16 vCPUs (Intel Xeon).", "r²SCAN single point with electric field gradients on a coarser k-mesh as a check (4 atoms, 4,620 k-points): 71 s on 4 vCPUs (Intel Xeon).", "r²SCAN single point (4 atoms, 2,574 k-points): 30 s on 16 vCPUs (Intel Xeon).", "Together these used 49 vCPU-minutes."]}}